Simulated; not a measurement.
{"formula": "Ca2Pd2Al", "space_group": "Immm", "property": "plasma frequency and Fermi velocity", "method": {"name": "r²SCAN", "program": "The DFT code and BoltzTraP2 26.3.1", "known_error": "In our tests on 28 metals, its plasma frequencies missed the measured ones by 13% in the median and were mostly too high, most of all in the magnets Fe and FeSn, at 1.7 and 2.6 times the measured."}, "notes": ["BoltzTraP2 interpolated the bands from 2189 irreducible k-points. The sums over the Fermi surface are at 300 K, without spin–orbit coupling. The plasma frequency is Drude's, unscreened. All electrons are taken to have one mean free path λ, which isn't calculated. Correlations that make electrons heavier are left out."], "values": {"plasma_frequency_eV": 4.44, "rms_fermi_velocity_1e5_m_per_s": 6.35, "resistivity_times_mean_free_path_1e-16_ohm_m2": 17.7, "lowest_plasma_frequency_eV": 2.69, "highest_plasma_frequency_eV": 6.34, "resistivity_times_mean_free_path_along_best_axis_1e-16_ohm_m2": 9.72, "resistivity_times_mean_free_path_along_worst_axis_1e-16_ohm_m2": 34.2}, "structure": {"cell": {"a": 4.142, "b": 5.758, "c": 9.119}, "sites": [["Ca", "4i", 0, 0, 0.3042], ["Pd", "4g", 0, 0.2488, 0], ["Al", "2b", 0, 0.5, 0.5]], "relaxed_in": "r²SCAN", "starting_structure": "a calculated one from the Alexandria database"}, "ground_state": {"method": "r²SCAN", "program": "dft", "energy_above_hull_meV_per_atom": 12, "magnetic_order": "none"}, "notes_on_the_results": {"notes": ["The plasma frequency is 6.34 eV along a, 3.41 along b and 2.69 along c, with a root mean square of 4.44. On their own k-mesh, these sums have 0.41 states per eV and atom at the Fermi level.", "The resistivity times λ is 9.72 × 10⁻¹⁶ Ω m² along a, 26.4 along b and 34.2 along c, with a harmonic mean of 17.7.", "The remaining notes are on the crystal's structure and ground state.", "The crystal lies 12 meV per atom above another structure of this formula, one from the Materials Project in space group C2/c."]}, "run_times": {"this_property": ["r²SCAN single point with band energies, 5 runs (5 atoms, 480 k-points): from 12 s (bands at 313 k-points) to 26 s (bands at 320 k-points) on 4 vCPUs (AMD EPYC), summing to 91 s.", "r²SCAN single point with band energies, 2 runs (5 atoms, 480 k-points): 9 s (bands at 903 k-points) and 14 s (bands at 2,189 k-points) on 16 vCPUs (AMD EPYC).", "BoltzTraP2, band interpolation and Boltzmann transport, 4 runs (5 atoms, 4 bands): from 8 s (136 irreducible k-points) to 39 s (2,189 irreducible k-points) on 4 vCPUs (AMD EPYC), summing to 68 s.", "Together these used 17 vCPU-minutes."]}}